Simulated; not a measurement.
{"formula": "Mg3IrCu2In3", "space_group": "P-62m", "property": "Bader charges", "method": {"name": "r²SCAN, with Bader's analysis of the density", "program": "our DFT code", "known_error": "In our tests on over 100 crystals, our DFT code's and VASP's mean charges of an element differed by 0.01 e in the median, and by about 0.3 e at most, in perchlorates, where our DFT code's match a calculation with all the electrons."}, "notes": ["A Bader charge is not an oxidation state: in a salt it's usually smaller, and in an alloy it also counts how the atoms share the space.", "Our own script averages the atoms' charges, and gives any maximum of the density on a bond between two like atoms of a non-metal or metalloid to those atoms.", "Electrons between the atoms, as in an electride, count as an atom's unless the density has a maximum there.", "The values leave out spin–orbit coupling."], "values": {"mean_charges_e": {"Mg": 1.57, "Ir": -2.5, "Cu": -0.73, "In": -0.25}, "mean_basin_volumes_Å3": {"Mg": 6.0, "Ir": 31.1, "Cu": 19.9, "In": 24.2}}, "structure": {"cell": {"a": 7.647, "c": 3.185}, "sites": [["Mg", "3f", 0.2761, 0, 0], ["Ir", "1b", 0, 0, 0.5], ["Cu", "2c", "1/3", "2/3", 0], ["In", "3g", 0.6243, 0, 0.5]], "relaxed_in": "r²SCAN", "starting_structure": "a calculated one from the Alexandria database"}, "ground_state": {"method": "r²SCAN", "program": "our DFT code", "energy_above_hull_meV_per_atom": 73, "magnetic_order": "none"}, "run_times": {"this_property": ["Our DFT code, r²SCAN single point with Bader charges (9 atoms, 784 k-points): 34 s on 4 vCPUs (AMD EPYC)."]}}